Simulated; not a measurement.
{"formula": "CdSnBi2", "space_group": "Fm-3m", "property": "orbital make-up of the electronic states", "method": {"name": "r²SCAN+rVV10, with Löwdin's projections of the states", "program": "our DFT code", "known_error": "In our tests on 61 crystals, our DFT code and VASP agreed within 0.05 eV on a centre and 1 point on a share nine times in ten, but another choice of orbitals often changes a share by 10 to 60% of itself, and typically moves a centre by 0.1 eV, or by 0.3 for an early metal's d and 0.7 for a metal's p."}, "notes": ["Our DFT code projects the states on free atoms' orbitals, made orthogonal by Löwdin's method, and our own script averages over energy, so counts and shares are approximate.", "A shell's centre is the mean energy of the middle 80% of its filled states, over all its element's atoms, and its marks are the means around their 10% and 90% points. Its count includes its share of the bonds, so a formally empty shell has one too.", "In our tests against measurement (in arXiv:1505.05245 and arXiv:2007.11150), r²SCAN put the d states of Zn and Cd 1.6 to 3.2 eV too high.", "Energies are from the Fermi level, and states are counted down to −17 eV. A shell may have gaps between its marks, so its centre is a mean and needn't be a level. Weight in a distant band can pull a mark far out, and the centre too.", "Densities of states are of both spins, and are converged to about 5%, except beside narrow peaks and in dips. Those at the Fermi level are averaged over about 0.1 eV, so beside a steep edge they take in its tail.", "The rest of the states lies in shells that aren't named, such as most elements' outer s, or in no orbital, as between the atoms. Most metals' empty p shells aren't projected on, so their neighbours' counts and shares take in part of that weight.", "These states are calculated without spin–orbit coupling, which would split Bi 6p and Sn 5p."], "caution": "The crystal's structure or ground state is in some doubt; see the notes after the results.", "values": {"filled_shells": {"Cd 4d": {"electrons_per_atom": 10.0, "centre_eV": -9.18, "lower_mark_eV": -9.3, "upper_mark_eV": -9.0}, "Sn 5s": {"electrons_per_atom": 1.8, "centre_eV": -6.44, "lower_mark_eV": -9.6, "upper_mark_eV": -1.6}, "Sn 5p": {"electrons_per_atom": 2.3, "centre_eV": null, "lower_mark_eV": null, "upper_mark_eV": -0.8}, "Bi 6s": {"electrons_per_atom": 1.9, "centre_eV": -10.94, "lower_mark_eV": -12.3, "upper_mark_eV": -5.6}, "Bi 6p": {"electrons_per_atom": 3.3, "centre_eV": -2.8, "lower_mark_eV": -6.8, "upper_mark_eV": -0.5}}, "states_at_the_fermi_level_per_eV_per_atom": 0.47, "mean_states_per_eV_per_atom_in_ranges_from_the_fermi_level": {"−1.5 to 0 eV": 0.55, "−0.3 to 0 eV": 0.5, "0 to 0.3 eV": 0.51, "0 to 1.5 eV": 0.56}, "shares_at_the_fermi_level_percent": {"Bi 6p": 63, "Sn 5p": 17, "Sn 5s": 4, "Bi 6s": 2, "the rest": 15}, "states_at_the_fermi_level_per_eV_per_atom_of_its_element": {"Cd 4d": 0.007, "Sn 5s": 0.068, "Sn 5p": 0.32, "Bi 6s": 0.02, "Bi 6p": 0.59}}, "structure": {"cell": {"a": 7.648}, "sites": [["Cd", "4a", 0, 0, 0], ["Sn", "4b", 0.5, 0.5, 0.5], ["Bi", "8c", 0.25, 0.25, 0.25]], "relaxed_in": "r²SCAN+rVV10", "starting_structure": "a calculated one from the Alexandria database"}, "ground_state": {"method": "r²SCAN+rVV10", "program": "our DFT code", "energy_above_hull_meV_per_atom": 169, "magnetic_order": "none"}, "notes_on_the_results": {"notes": ["Part of Sn 5p lies far down, among the s bands, which pull its lower mark down to −10.5 eV, and can pull its centre too, which comes out at −3.48 eV, so neither is given as a value.", "Within 1.5 eV of the Fermi level the density of states, per eV and atom and averaged over about 0.1 eV, is highest (0.72) at −1.40 eV. Within 1.5 eV of the Fermi level it is lowest (0.42) at −0.45 eV.", "The remaining notes are on the crystal's structure and ground state.", "Another structure of this formula, one built by analogy with a form of CdSnSb₂, in space group I-42d, lies 87 meV per atom below the crystal.", "Spin–orbit coupling takes the ground state's density of states at the Fermi level from 0.47 to 0.58 per eV per atom."]}, "run_times": {"this_property": ["Our DFT code, r²SCAN+rVV10 single point with density of states (4 atoms, 8×8×8 k-mesh, 15×15×15 k-mesh for the density of states): 18 s on 4 vCPUs (AMD EPYC)."]}}